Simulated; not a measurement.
{"formula": "ScTi2P", "space_group": "Cmcm", "property": "electric field gradients and quadrupole couplings", "method": {"name": "r²SCAN", "program": "dft", "known_error": "In our tests on 74 crystals, none a known magnet or with a U, 83 quadrupole couplings lay typically 10% from the measured ones, but small ones can be far off, and in four salts with nearly degenerate d orbitals Fe's Mössbauer splittings were mostly 1.6 to 3 times too large."}, "notes": ["The gradients are for atoms at rest. Vzz is the tensor's principal value of largest size. A coupling is the size of eQVzz/h, for the isotope's tabulated quadrupole moment Q (Stone, IAEA, INDC(NDS)-0833, 2021).", "The gradients are those of the magnetic state, whose order, uneven filling of the orbitals or slight distortion can give a site a gradient or an asymmetry that the structure's symmetry forbids. Where it makes a site's atoms differ, the largest is given. An NQR line leaves out the hyperfine field of that order, which would split it.", "The remaining notes are on the crystal's structure and ground state.", "r²SCAN can give a metal moments that are too large, or that the real one lacks, and can choose the wrong order."], "caution": "Some of these results are doubtful; see the notes after them.", "structure": {"cell": {"a": 3.541, "b": 9.958, "c": 7.751}, "sites": [["Sc", "4c", 0, 0.0572, 0.25], ["Ti", "8f", 0, 0.3549, 0.0479], ["P", "4c", 0, 0.7667, 0.25]], "relaxed_in": "r²SCAN", "starting_structure": "a calculated one from the Alexandria database"}, "values": {"sites": {"Sc": {"Vzz_1e21_V_per_m2": -1.66, "asymmetry": 0.68, "Vzz_axis": "along a", "isotope": "45Sc", "quadrupole_coupling_size_MHz": 8.83, "highest_NQR_line_MHz": 1.8}, "Ti": {"Vzz_1e21_V_per_m2": -1.71, "asymmetry": 0.68, "isotope": "49Ti", "quadrupole_coupling_size_MHz": 10.2, "highest_NQR_line_MHz": 2.08}, "P": {"Vzz_1e21_V_per_m2": 1.21, "asymmetry": 0.85}}}, "ground_state": {"method": "r²SCAN", "program": "dft", "energy_above_hull_meV_per_atom": 51, "magnetic_order": "ferromagnetic", "kind_of_order_is_decided_in_this_method": false}, "notes_on_the_results": {"notes": ["At Ti and P, a coarser mesh of k-points may change the gradient by up to a quarter, or by 0.04 × 10²¹ V/m² where it is small.", "Where the asymmetry is near 1, Vzz's sign and axis say little.", "The remaining notes are on the crystal's structure and ground state.", "The magnetic order is undecided, since the lowest states are too close to rank with confidence."]}, "run_times": {"this_property": ["r²SCAN single point with electric field gradients, 2 runs (8 atoms, spin-polarised): 43 s (1,512 k-points) and 1.7 min (3,024 k-points) on 16 vCPUs (AMD EPYC)."]}}